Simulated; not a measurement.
{"material": "amorphous SiO₂/largely crystalline HfO₂ with an oxide layer of 50% Mo and 50% Yb", "family": "dipole layers between amorphous silica and largely crystalline hafnia", "design": {"dopant": "Yb", "codopant": "Mo", "share": 50}, "added_cations_1e14_per_cm2": {"Mo": 3.63, "Yb": 3.63}, "method": "Learned potentials made this structure. NEP89 quenched the two films, and PET-MAD relaxed them, and then, with every mass set to 25 u, melted the middle of the stack at 5000 K, held it at 3200 K for 4.5 ps, cooled it to 1400 K in 9 ps and then to 100 K, and relaxed it. r²SCAN in VASP at 420 eV (PAW, Γ point, dipole correction) then relaxed it for up to 12 steps, towards 0.12 eV/Å. Atoms tagged 0 stayed where the potentials put them, and those tagged 2 moved as one body. A threshold shift is the vacuum step of a blank, which is the same stack with a layer of HfO₂, less this stack's. The learned potential is poor for open 4f shells, so it melted Lu in place of Yb, and only the DFT relaxation tells the two apart. There Yb is trivalent, with its 4f electrons held in the core, so their levels are left out of the gap. Our DFT code has no PAW file of Eu, Gd or Yb with 4f in the core, so VASP calculated these cells. The undoped ones are our DFT code's.", "check_against_measurements": "This method missed its check: for six elements, differences between mean shifts were 0.32 V off, where 0.25 was allowed and predicting no change gives 0.44. That supports a large change's direction, and not its size. The other quantities are unchecked. No measured shift was compared for Mo. No measured shift was compared for Yb.", "limits": "There is no silicon channel, gate metal or fixed charge, and the layer was put at the interface by hand. The potentials have no explicit long-range electrostatics. PET-MAD's energies favour large dipoles more than r²SCAN's do, so it probably exaggerates differences between layers. The slab's free faces can set its gap. The melt's height is fixed by an assumed volume for each oxide, which the added thickness mostly repeats.", "note": "This is one small glass. Its step scatters from glass to glass by 0.6 to 1.2 V, depending on the layer, so only the mean of many is a prediction. A state's shares are of its weight inside VASP's PAW spheres, and another division would give other shares.", "zero_of_the_shifts": "The blank only adds HfO₂ to HfO₂, which should shift nothing, yet its vacuum step lies 0.26 ± 0.05 V from that of the stack with no layer, for an unknown cause. So the zero of these shifts is unsure by about that much, and those from the blank were mostly more negative than the measured ones. This layer's mean shift is negative from the blank and positive from the stack with no layer, so the calculation doesn't show which way it moves a threshold.", "threshold_shift_of_all_cells_V": {"mean": -0.118, "standard_error": 0.078, "cells": 128, "mean_from_the_stack_with_no_layer": 0.147}, "r2SCAN": {"vacuum_step_hafnia_less_silica_eV": -0.528, "slab_gap_eV": 1.977, "highest_filled_state_shares": {"Si": 0.0, "O": 0.93, "Hf": 0.06, "Mo": 0.0, "Yb": 0.01}, "lowest_empty_state_shares": {"Si": 0.0, "O": 0.23, "Hf": 0.04, "Mo": 0.73, "Yb": 0.0}, "threshold_shift_V": 0.131, "largest_force_left_eV_per_angstrom": 0.149, "dopants": {"Mo": {"effective_coordination_number": 4.25, "oxygen_bond_angstrom": 1.803, "share_of_its_oxygens_on_Si": 0.24, "share_of_its_oxygens_on_Hf": 0.35}, "Yb": {"effective_coordination_number": 5.12, "oxygen_bond_angstrom": 2.183, "share_of_its_oxygens_on_Si": 0.68, "share_of_its_oxygens_on_Hf": 0.32}}, "Si_O_Si_bridges": 39, "oxygens_on_one_Si": 18, "O_O_bonds": 0}, "structure_from_the_learned_potentials": {"cell_angstrom": [10.5, 10.5, 31.0], "elements": "Si O O Si Si Si Si O O Si Si O Si O O O O O O Si O O Si O O O O Si O Si O Si O O O O O O Si O O O Si O Si O Si Si O Si O Si Si O O Si O O O O O O O Si O Si O O O O O O O O O O Hf O O O O O O Hf Hf O Hf Hf Hf Hf O Hf O O Hf Hf Hf O O O O O O Hf Hf O O O O O O O Hf O O Hf O O O O O Hf O Hf O O O O O O O Hf O Hf O Hf Hf O O O Hf O Hf Hf Mo Yb Mo O Yb O O O O Yb Mo O Yb O O O O O O O O O Mo O O O", "tags": "11100111110010101000110110011010100010101011100001110010100110110111010111121121121111111211121121112122112111212211122121112212122112112111221111111111111111111111111111", "positions_angstrom": [[9.708, 9.571, 10.942], [3.813, 3.84, 10.92], [4.694, 6.088, 11.562], [3.596, 3.694, 6.623], [5.059, 10.08, 8.443], [8.776, 4.652, 11.696], [1.184, 6.214, 17.52], [1.322, 7.398, 14.22], [9.33, 10.093, 21.262], [3.358, 5.154, 11.711], [6.963, 6.134, 8.21], [6.933, 4.547, 8.501], [10.471, 7.102, 15.008], [4.485, 0.013, 5.232], [5.06, 2.842, 13.985], [4.47, 0.942, 7.746], [0.563, 10.164, 14.087], [0.477, 1.61, 7.89], [4.698, 9.013, 7.295], [1.615, 8.083, 7.081], [10.014, 0.056, 9.711], [10.358, 5.919, 9.315], [4.222, 6.594, 6.576], [9.061, 3.327, 15.612], [7.956, 3.654, 10.738], [10.227, 4.294, 7.232], [6.672, 10.283, 8.609], [5.05, 7.28, 12.6], [0.388, 8.606, 11.345], [5.058, 1.201, 6.229], [5.406, 6.819, 14.114], [3.952, 9.093, 5.831], [9.218, 8.115, 14.953], [4.401, 7.62, 5.295], [2.312, 8.982, 5.872], [0.42, 6.954, 7.009], [10.36, 4.437, 11.389], [8.428, 6.353, 7.507], [4.193, 3.018, 9.599], [5.656, 6.439, 7.318], [4.372, 9.786, 9.868], [4.059, 3.789, 8.17], [3.835, 0.482, 10.862], [3.353, 1.663, 9.875], [7.185, 3.244, 9.388], [4.502, 2.638, 5.779], [7.608, 0.792, 7.71], [0.862, 3.185, 7.707], [8.03, 2.126, 8.582], [7.475, 7.462, 10.927], [9.311, 0.103, 12.2], [0.834, 4.942, 10.177], [9.959, 5.845, 7.748], [2.048, 3.235, 6.606], [8.387, 8.725, 10.603], [10.395, 0.1, 8.143], [6.797, 7.012, 9.542], [1.39, 3.783, 9.133], [3.802, 5.15, 5.974], [2.752, 0.104, 11.915], [5.094, 10.461, 14.211], [8.996, 0.065, 7.281], [4.437, 4.608, 15.989], [4.311, 3.053, 15.485], [0.916, 9.347, 7.882], [8.671, 4.641, 14.739], [5.757, 2.614, 9.726], [6.354, 8.021, 11.979], [6.688, 1.162, 6.394], [2.08, 5.721, 10.843], [2.917, 7.122, 7.49], [2.797, 2.583, 15.418], [1.44, 0.565, 21.64], [9.572, 0.449, 18.233], [10.021, 2.06, 20.518], [6.802, 0.205, 25.768], [9.643, 9.212, 17.069], [9.142, 0.47, 15.734], [8.732, 5.981, 24.128], [2.762, 8.935, 19.205], [5.593, 6.91, 17.076], [9.996, 3.941, 23.386], [6.319, 3.811, 21.318], [6.661, 2.9, 19.513], [10.417, 3.857, 19.553], [0.018, 8.711, 18.914], [3.094, 2.336, 19.661], [5.874, 5.723, 20.914], [0.298, 2.261, 22.412], [5.33, 5.781, 24.637], [7.475, 6.367, 19.79], [5.735, 2.208, 22.665], [6.795, 1.446, 20.899], [3.643, 9.372, 24.596], [7.284, 9.976, 20.953], [10.393, 5.873, 22.752], [7.669, 7.559, 23.421], [3.919, 2.205, 21.617], [9.699, 5.16, 20.888], [8.11, 8.713, 19.644], [6.714, 4.782, 25.611], [1.888, 0.969, 18.962], [0.434, 7.482, 23.892], [5.562, 9.824, 24.577], [2.874, 7.213, 20.48], [6.598, 8.395, 21.877], [7.476, 2.648, 23.678], [6.272, 6.045, 22.864], [3.782, 5.374, 21.118], [3.398, 8.03, 22.178], [2.054, 2.444, 23.512], [9.191, 7.523, 21.986], [2.806, 0.516, 23.34], [6.128, 7.852, 24.748], [7.551, 5.484, 15.414], [9.497, 7.156, 19.961], [5.663, 4.565, 18.968], [6.448, 0.237, 22.96], [4.688, 4.068, 23.614], [5.913, 9.836, 19.032], [3.576, 6.512, 25.139], [3.02, 4.064, 22.521], [6.273, 9.848, 16.414], [0.285, 0.163, 19.856], [8.611, 9.238, 24.039], [9.955, 0.773, 23.483], [7.208, 1.511, 17.932], [8.967, 2.368, 25.717], [2.952, 4.995, 13.258], [1.903, 5.607, 23.105], [4.523, 1.258, 24.164], [9.047, 2.145, 17.239], [8.526, 3.438, 18.79], [8.244, 0.897, 24.598], [3.172, 8.136, 16.439], [10.244, 9.252, 22.901], [8.368, 4.024, 24.812], [1.586, 3.477, 20.932], [0.323, 3.021, 17.591], [5.307, 2.034, 16.32], [2.526, 7.64, 23.895], [1.521, 9.571, 23.644], [4.26, 5.394, 17.883], [6.526, 7.84, 18.645], [5.684, 0.558, 17.492], [3.29, 6.446, 14.719], [2.633, 9.431, 17.478], [8.291, 6.201, 11.556], [1.005, 3.544, 15.566], [1.841, 5.371, 16.295], [4.846, 7.035, 19.586], [1.122, 9.925, 16.711], [3.051, 3.858, 18.469], [6.96, 7.414, 15.462], [5.786, 1.253, 13.397], [3.631, 7.967, 12.927], [1.82, 8.971, 12.735], [10.117, 5.495, 14.778], [4.93, 1.834, 18.994], [5.242, 0.967, 11.687], [2.478, 6.477, 18.458], [0.363, 7.372, 16.645], [10.493, 5.718, 18.507], [0.922, 7.143, 20.946], [8.443, 4.199, 13.207], [3.808, 0.211, 17.158], [9.689, 0.698, 13.914], [7.53, 1.206, 13.678], [10.496, 2.217, 13.848], [8.056, 8.021, 17.263]]}, "structure_after_r2SCAN": {"cell_angstrom": [10.5, 10.5, 31.0], "elements": "Si O O Si Si Si Si O O Si Si O Si O O O O O O Si O O Si O O O O Si O Si O Si O O O O O O Si O O O Si O Si O Si Si O Si O Si Si O O Si O O O O O O O Si O Si O O O O O O O O O O Hf O O O O O O Hf Hf O Hf Hf Hf Hf O Hf O O Hf Hf Hf O O O O O O Hf Hf O O O O O O O Hf O O Hf O O O O O Hf O Hf O O O O O O O Hf O Hf O Hf Hf O O O Hf O Hf Hf Mo Yb Mo O Yb O O O O Yb Mo O Yb O O O O O O O O O Mo O O O", "tags": "11100111110010101000110110011010100010101011100001110010100110110111010111121121121111111211121121112122112111212211122121112212122112112111221111111111111111111111111111", "positions_angstrom": [[9.794, 9.51, 10.951], [3.862, 3.862, 10.891], [4.66, 6.14, 11.56], [3.596, 3.694, 6.623], [5.059, 10.08, 8.443], [8.779, 4.566, 11.74], [1.286, 5.934, 17.599], [1.421, 7.189, 14.291], [9.467, 9.775, 21.336], [3.377, 5.138, 11.709], [6.963, 6.134, 8.21], [6.933, 4.547, 8.501], [10.58, 6.856, 15.086], [4.485, 0.013, 5.232], [5.186, 2.68, 14.074], [4.47, 0.942, 7.746], [0.613, 9.936, 14.13], [0.477, 1.61, 7.89], [4.698, 9.013, 7.295], [1.615, 8.083, 7.081], [10.019, 0.013, 9.713], [10.358, 5.907, 9.321], [4.222, 6.594, 6.576], [9.135, 3.075, 15.681], [7.922, 3.615, 10.766], [10.227, 4.294, 7.232], [6.672, 10.283, 8.609], [5.128, 7.198, 12.692], [0.508, 8.574, 11.326], [5.058, 1.201, 6.229], [5.538, 6.583, 14.142], [3.952, 9.093, 5.831], [9.313, 7.856, 15.038], [4.401, 7.62, 5.295], [2.312, 8.982, 5.872], [0.42, 6.954, 7.009], [10.351, 4.372, 11.374], [8.428, 6.353, 7.507], [4.198, 2.993, 9.594], [5.656, 6.439, 7.318], [4.39, 9.772, 9.871], [4.059, 3.789, 8.17], [3.876, 0.442, 10.903], [3.36, 1.644, 9.946], [7.179, 3.238, 9.388], [4.502, 2.638, 5.779], [7.608, 0.792, 7.71], [0.862, 3.185, 7.707], [8.03, 2.126, 8.582], [7.52, 7.398, 10.974], [9.437, 0.028, 12.231], [0.824, 4.923, 10.188], [9.959, 5.845, 7.748], [2.048, 3.235, 6.606], [8.471, 8.638, 10.681], [10.395, 0.1, 8.143], [6.84, 6.98, 9.575], [1.39, 3.783, 9.133], [3.802, 5.15, 5.974], [2.84, -0.029, 11.975], [5.107, 10.33, 14.224], [8.996, 0.065, 7.281], [4.55, 4.383, 16.082], [4.415, 2.835, 15.564], [0.916, 9.347, 7.882], [8.769, 4.406, 14.814], [5.757, 2.579, 9.695], [6.414, 7.954, 12.051], [6.688, 1.162, 6.394], [2.062, 5.692, 10.886], [2.917, 7.122, 7.49], [2.891, 2.4, 15.441], [1.574, 0.259, 21.7], [9.675, 0.183, 18.315], [10.152, 1.756, 20.603], [6.919, -0.114, 25.821], [9.739, 8.958, 17.142], [9.246, 0.238, 15.811], [8.849, 5.662, 24.18], [2.866, 8.633, 19.33], [5.703, 6.639, 17.166], [10.113, 3.622, 23.439], [6.435, 3.492, 21.38], [6.758, 2.587, 19.578], [10.508, 3.56, 19.627], [0.108, 8.432, 18.983], [3.203, 2.033, 19.73], [5.985, 5.397, 20.984], [0.417, 1.948, 22.495], [5.446, 5.462, 24.69], [7.589, 6.08, 19.886], [5.858, 1.9, 22.719], [6.906, 1.129, 20.951], [3.759, 9.054, 24.648], [7.426, 9.678, 21.055], [10.506, 5.557, 22.829], [7.785, 7.24, 23.474], [4.046, 1.918, 21.671], [9.843, 4.873, 20.959], [8.209, 8.422, 19.739], [6.831, 4.464, 25.664], [2.015, 0.636, 19.025], [0.551, 7.163, 23.944], [5.679, 9.505, 24.63], [2.986, 6.901, 20.556], [6.723, 8.098, 21.956], [7.593, 2.329, 23.731], [6.397, 5.728, 22.922], [3.906, 5.06, 21.195], [3.53, 7.705, 22.246], [2.171, 2.125, 23.565], [9.309, 7.21, 22.06], [2.923, 0.197, 23.393], [6.244, 7.533, 24.8], [7.665, 5.25, 15.524], [9.612, 6.875, 20.044], [5.8, 4.272, 19.036], [6.564, -0.082, 23.013], [4.805, 3.749, 23.667], [6.024, 9.542, 19.034], [3.692, 6.194, 25.192], [3.133, 3.746, 22.585], [6.362, 9.608, 16.408], [0.387, -0.114, 19.93], [8.728, 8.92, 24.092], [10.072, 0.454, 23.536], [7.302, 1.255, 17.944], [9.084, 2.049, 25.77], [3.044, 4.921, 13.266], [2.02, 5.288, 23.158], [4.639, 0.94, 24.217], [9.152, 1.867, 17.3], [8.642, 3.103, 18.901], [8.361, 0.578, 24.651], [3.233, 7.847, 16.601], [10.362, 8.928, 22.975], [8.485, 3.705, 24.865], [1.712, 3.158, 20.995], [0.417, 2.76, 17.664], [5.352, 1.786, 16.412], [2.642, 7.321, 23.948], [1.638, 9.252, 23.696], [4.388, 5.118, 17.983], [6.64, 7.544, 18.741], [5.782, 0.28, 17.544], [3.41, 6.261, 14.81], [2.703, 9.177, 17.61], [8.292, 6.117, 11.63], [1.084, 3.311, 15.647], [1.956, 5.124, 16.36], [4.959, 6.723, 19.664], [1.203, 9.648, 16.791], [3.21, 3.563, 18.559], [7.061, 7.173, 15.545], [5.869, 1.099, 13.43], [3.765, 7.911, 13.172], [1.908, 8.812, 12.796], [10.229, 5.243, 14.866], [5.035, 1.532, 19.077], [5.294, 0.928, 11.707], [2.576, 6.166, 18.562], [0.451, 7.097, 16.736], [10.599, 5.427, 18.589], [1.037, 6.874, 21.026], [8.525, 4.058, 13.255], [3.907, -0.087, 17.224], [9.775, 0.527, 13.977], [7.618, 0.98, 13.74], [10.641, 2.023, 13.937], [8.137, 7.803, 17.349]]}, "run_times": ["melt and quench of 2 cells with the learned potential PET-MAD, 64 runs (170 atoms): 2,215 to 4,688 s each on 4 vCPUs (AMD EPYC, Intel Xeon).", "r²SCAN relaxation in VASP, 128 runs (170 atoms): 1,305 to 7,396 s each on 16 vCPUs (AMD EPYC, Intel Xeon).", "HSE06 single point in VASP, 4 runs (170 atoms): 1,923 to 3,424 s each on 16 vCPUs (AMD EPYC, Intel Xeon)."]}